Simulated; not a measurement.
{"film": "IrAl", "face": "IrAl(110)", "precursor": "Ir(EtCp)(cod)", "co_reactants": ["AlI3", "H2"], "abbreviations": {"EtCpH": "1-ethylcyclopentadiene, C7H10", "EtCp": "ethylcyclopentadienyl, C7H9", "cod": "1,5-cyclooctadiene, C8H12"}, "about": "A calculated cycle of thermal atomic layer deposition (ALD), in growth on one face of the film itself, so it says nothing of nucleation on another material. Its values are calculated, and use a measurement only where they say so. The precursor and the process may never have been tried, and volatility wasn't calculated. * marks an adsorbed species, (g) a gas and (s) a solid. Formulas show which atoms are joined, and no multiple bonds.", "caveat": "In rev-vdW-DF2's tests of this slab with Cl, CO and an adatom, a finer k-mesh than the energies' moved an energy of adsorption by up to 0.04 eV (2.2%), a wider cell (where the site was the same) by 0.02 eV (1.0%), and more held layers by 0.08 eV (4.1%), where the percentages are of those energies' mean size.", "series": ["Thermal ALD on IrAl(110) with AlI3 and then H2, in which the metal's precursor changes", "Thermal ALD on IrAl(110) from Ir(EtCp)(cod), in which the co-reactant changes", "Thermal ALD from Ir(EtCp)(cod) and AlI3 and then H2, in which the film or its face changes"], "conditions": "Ir(EtCp)(cod) at 10 Pa for 2 s, then AlI3 at 100 Pa for 10 s, then H2 at 100 Pa for 10 s, each followed by 5 s in vacuum. Single AlI3 units are in equilibrium with larger molecules, which are taken to land as such units with no barrier.", "method": {"slab": "The slab was cut from the crystal at rev-vdW-DF2's lattice (a = 3.006 Å), and is 6.5 Å thick, with its lowest 50% of atoms held and Al and Ir outermost. In rev-vdW-DF2 it had the lowest surface energy, by only 1 to 3%, of 8 endings of 5 low-index faces that aren't polar, each in its smallest cell, at chemical potentials midway between those of the film's equilibria with its two neighbouring solids.", "dft": "Plane-wave PAW DFT in our DFT code. Each adsorbed fragment and each step was calculated alone on a slab about 11 to 14 Å wide. Learned potentials proposed poses and paths, and rev-vdW-DF2 gave the structures and the adsorbates' harmonic vibrations. r²SCAN+rVV10, optB88-vdW and RPBE are single points on those. optB88-vdW is close kin to rev-vdW-DF2, so their agreement shows little. RPBE has no dispersion, and can leave a molecule unbound on those structures, which acts as a false barrier to its landing, so its kinetics means little for bulky precursors.", "network": "The steps were listed by rule: the loss of each ligand, the scissions of small fragments, chosen transfers of H and of ligands, and the ways to volatile products. A step outside that list may be faster. A metal complex or silane that any of our cycles doses is taken only in the pose in which it lands, even where a step makes it on the face. Some have a form that is lower by 0.2 to about 2 eV, so such a step can be far too slow. A larger ligand breaks down only by the one or two routes that a rough search with the learned potential PET-MAD found easiest, and takes H in one order. That choice matters: for one Ru precursor, adding other cycles' carbon fragments cut the growth 7 to 600 times, and the precursor's own deposition thousands of times. The co-reactant by itself runs on all this cycle's steps, which depend on the precursor's ligands, so its own deposit, and whether growth counts as self-limited, can differ greatly between cycles on one face.", "rates": "Harmonic transition-state theory, on the adsorbates' own modes less a saddle's lowest, with those under 50 cm⁻¹ raised to that, and ideal gases with their full entropy. There's no tunnelling, and equivalent paths count once. Diffusion and a molecule's landing in its adsorbed state are assumed to have no barrier. An atom joins or leaves a solid, with no barrier, as a bare adatom. On a flat face a lone one usually lies well above the solid, so the last ligand may leave more easily at a real step or island. A metal atom can also do so with one of the face's O, as at a kink, and in a further run with one halogen. Either can give etching, which may or may not be real. Where DFT's layers of a compound film's own elements, or of Al or Zn, gather into islands, atoms also pass straight between those and the solids, which can speed etching as well as growth, though a step's values are a lone adatom's. Other atoms first have to leave theirs.", "simulation": "Our own mean-field rate equations, with 15 sites a nm² and nothing fitted to measurements, ran from the clean face for up to 100 cycles. Residues can go on building up for thousands, so even a growth that isn't marked as still changing may later fall, or stop. By-products never return, one with a metal, Si or B but no C or H leaves no faster than its vapour pressure in that functional allows (where it isn't also a reactant, and the calculated solids and 100 Pa of O2 can make it up; RPBE's is often many powers of ten above the others', and can give false etching), and the face keeps its structure. In a cycle, residues stay on top and block the face, and a solid that their chemical potentials favour is only noted. The precursor was also run by itself, on the steps that all its cycles on this face share, and once more with its metal's carbides, nitrides, oxides and phosphides free to grow and one atomic layer of the film within reach. Any carbon of its own can also become graphite, with no barrier, in a third such run, and in no other. In those three its own O, and its N except on a nitride, are crowded as its other fragments are. No other solid has a surface of its own, so the model can miss the growth of an oxide that ends a real window. The cycles ended sooner only where they repeated exactly, or were very slow to integrate. Any others are marked as still changing if their deposit varied by over 5% plus 0.005 atoms a nm² in the last 30, unless they swing. A swing's mean can depend on the time steps. The metal and each calculated compound of the film's two elements can grow, with no barrier to nucleation or to mixing, though a bare metal atom reaches a compound only through its pure solid, and one atomic layer of the earlier film can react in each cycle, or in the whole of a reactant's run by itself. Many windows rest on that depth. Bare foreign adatoms that are under 1e-20 a site name no solid, unless the face also holds islands of them, or bare carbon chains.", "crowding": "A fragment's binding weakens as in DFT's layers of it, or of one with the same two or more atoms other than H, and steeply beyond the densest, which a small cell can make too sharp for a large ligand. Any other, and NH3, is raised by the layer's spreading pressure times its van der Waals footprint, and if it's volatile by at most its binding. Any attraction in DFT's layers is left out, unless single atoms gather into islands. A gas with a calculated vapour pressure counts as volatile above 1e-4 Pa, a sharp switch that can itself start or stop the growth. Only this cycle's own layers lend their curves, so another cycle on this face may crowd the same fragment differently. A molecule that may lie on top of the layer takes almost no room, so one that evaporates slowly can pile up past a layer. A metal complex's saddle is raised as its reactants are, and any other by the mean of its two sides. There are no hydrogen bonds between unlike species, so NH3 and H2O are hindered too much. In 5678 of our rev-vdW-DF2 calculations of a fragment or a saddle in a layer of another, made after this rule was chosen, the mean rise was 0.52 eV, and 0.80 eV by this rule, whose mean error was 0.50 eV (77% of the rises' mean size). 40% of those layers were of O, CO, Cl or F, and 75% on pure metals. A full layer can jam, since a step's products need their whole size in it, which can give a false lack of growth. Growth can be very sensitive to those sizes: making one residue 7% smaller cut one cycle's a hundredfold, and giving fragments that differ only in H their own sizes, in place of one, moved some onsets by over 200 K, in several functionals alike. The model also assumes that H crowds only H, that bare metal atoms crowd only each other, that a co-reactant's own O, N, halogen, Si, B, Al or Zn species crowd only each other (but for O beside a halide or oxide precursor), and that all the rest crowd each other. In DFT's layers those groups do crowd each other. The assumption stands in for a real layer's defects and for reactions on top of it, so the groups' amounts can add up to more than a real face holds. One further run has a single group. Where a layer was calculated in two cells, and its lone fragment binds more strongly in the wider one than in the narrower, that gain is left out, as is any smaller repulsion."}, "checks_against_measurements": ["This model missed our pass mark against published processes (70% of each outcome right, and temperatures within 50 K, better than guessing their median and 75% in order). So did an earlier version, whose cases guided its changes. It ran at its own doses, on flat faces, and is fitted to no case, but wasn't built blind to any. Growth counted, self-limited or not, at any temperature that the paper tried, unless one foreign solid stayed favoured. The figures are rev-vdW-DF2's. Its new cases are too few for a pass. Of 6 processes that grew the metal, it grew it in 3, but all of those are just old cases with one more dose. In 6 that grew an oxide or a nitride, it grew no metal, but nothing else either. For 7 precursors, its temperatures of decomposition were a mean 219 K from the published ones (42% of the absolute temperature; +162 K with its sign), or 120 K (23%; +40 K) if their carbon can become graphite, against 85 K for guessing their median. Many of the published ones are only upper bounds, and one is disputed. On the old cases, which are no test of the changes, it grew the metal in 19 of the 24 that did (RPBE in 4, and rev-vdW-DF2 in 2 if every adsorbate crowds every other), and wrongly in 3 of the 11 that didn't. It was off by 78 K (16%; +58 K) in 18 lowest reported temperatures of growth, against 47 K for guessing, and by 267 K (50%; +255 K) in 8 of decomposition, or 126 K (24%; +37 K) with graphite, against 86 K. Temperatures outside 50 to 650 °C count as those ends, and without graphite 9 of the 15 precursors didn't decompose below 650 °C. Most of the processes that grew the metal burn the ligands of Ru, Rh or Ir, and none confirms the model's growth from a chloride, or of a silicide or an aluminide.", "Against the tabulated enthalpies of 26 whole reactions of 12 precursors (halides, carbonyls and RuO₄), for each molecule of precursor, the mean absolute error was 1.57 eV (47% of the mean size) in rev-vdW-DF2, 1.59 (47%) in r²SCAN+rVV10, 1.94 (57%) in optB88-vdW and 1.76 (52%) in RPBE. Every one was too far uphill in every method, so the methods' spread doesn't show this error. VASP repeated three of them in all but RPBE, and was a further 0.05 to 0.36 eV uphill (2% to 13% of the error). In rev-vdW-DF2, 93 differences between them of over 0.3 eV (5.1 on average) were 15% off, and 95% had the right sign. So rev-vdW-DF2 missed our pass mark (0.5 eV and 15%). For 3 that burn two precursors' ligands, the mean absolute error was 5.53 eV (8.9% of the mean size) in rev-vdW-DF2, 4.46 (7.1%) in r²SCAN+rVV10, 5.67 (9.1%) in optB88-vdW and 4.88 (7.8%) in RPBE. So rev-vdW-DF2 missed our pass mark (the same).", "Against 15 barriers of small molecules on Ru, Rh, Ir and NiAl, derived from measurements (three are those of functionals that match molecular beams, one of them RPBE), the mean absolute error was 0.41 eV (46% of the mean size) in rev-vdW-DF2, 0.50 (55%) in r²SCAN+rVV10, 0.35 (39%) in optB88-vdW and 0.16 (18%) in RPBE. On average rev-vdW-DF2 put the 7 from the gas 0.56 eV (77%) too low, the 5 splittings on the surface 0.29 eV (31%) too low and the 3 recombinations 0.28 eV (22%) too high. In rev-vdW-DF2, 29 differences between them of over 0.2 eV (0.87 on average) were 58% off, and 86% had the right sign. So rev-vdW-DF2 missed our pass mark (0.2 eV and 25%, with differences under 50% off and 85% right in sign). RPBE met it. Trends between faces are barely tested. No measured case had a halogen, a precursor or a large ligand, or was on Mo or a silicide.", "Against 9 binding energies of H, O and small molecules on Ru, Rh and Ir, derived from measurements, the mean absolute error was 0.33 eV (29% of the mean size) in rev-vdW-DF2, 0.49 (43%) in r²SCAN+rVV10, 0.33 (29%) in optB88-vdW and 0.29 (25%) in RPBE. In rev-vdW-DF2, all of them were too strong. RPBE's error is mostly that of NH₃ and two alkanes, which it binds too weakly or not at all. In rev-vdW-DF2, 7 differences between them of over 0.2 eV (0.61 on average) were 25% off, and 100% had the right sign. So rev-vdW-DF2 missed our pass mark (0.2 eV and 25%, with differences under 50% off and 85% right in sign). Trends between faces are barely tested. No measured case had a halogen, a precursor or a large ligand, or was on Mo or a compound."], "this_network": {"fragments": 103, "steps": {"with a saddle": 119, "with no saddle on their lowest proposed path": 2, "with an estimated top": 6, "dropped, since a fragment of theirs falls apart by itself": 1}, "layers": 11}, "how_steps_are_given": "Each functional's list is the reaction energy and the barrier (electronic, in eV), and log10 of the rate constant per second at 200, 300 and 400 °C. All are for the bare face, and count from reactants that lie apart, so crowding changes them. A rate is the constant times each reactant's coverage, and a landing's is for one site at its dose's pressure. The bonds and the prefactor are rev-vdW-DF2's, and the prefactor goes with the electronic barrier at 300 °C. The lists of fastest steps rank only scissions, chosen transfers and desorption, and not additions or most other reverse steps, which may be faster.", "cycle": {"simulation": "rev-vdW-DF2's at 425 °C", "outcome": "self-limited growth", "its last cycle's balance for each Ir atom, to two figures, without traces but with side reactions, which an endless supply of gas can make huge": "Ir(EtCp)(cod)(g) + 8.4 AlI3(g) + 4.8 H2(g) → IrAl(s) + 7.4 AlI(g) + 7.5 C2H4(g) + 8.1 I2(g) + 0.41 HI(g) + 1.2 I(g)", "doubt": "For its gases to leave at 425 °C, the model's crowding has to weaken their binding: I2's by at least 1.3 eV. On a real face they may stay, or react in another way.", "route": "One closed route along that cycle's net flows, for one unit of IrAl. Others run beside it, so its net reaction needn't be the balance.", "net": {"reaction": "Ir(EtCp)(cod)(g) + AlI3(g) + 9/2 H2(g) → IrAl(s) + 15/2 C2H4(g) + 3/2 I2(g)", "electronic energy, and free energy at 200, 300 and 400 °C with each gas at 1 bar, in eV": {"rev-vdW-DF2": [3.15, 0.62, 0.03, -0.54], "r²SCAN+rVV10": [3.29, 0.76, 0.17, -0.4], "optB88-vdW": [2.98, 0.45, -0.14, -0.71], "RPBE": [1.46, -1.07, -1.66, -2.23]}, "agreement": "The functionals disagree on the sign at 300 °C, where they differ by up to 1.83 eV, or 366% of its mean size.", "by_other_methods": {"about": "Enthalpy at 298 K, partly from measurement. The gases and the solid's free atoms are in each method, in Gaussians, with rev-vdW-DF2's vibrations. The atoms condense by their elements' measured enthalpies of sublimation (CRC Handbook, 2000), and a compound forms from its elements in rev-vdW-DF2. It has no spin–orbit coupling, whose lowering of a heavy atom would put deposition further downhill. No rate or simulation uses it. Against the tabulated enthalpies of 12 reductions of gaseous halides and oxides by H₂, the mean absolute error was 0.46 eV (20% of the mean size) in ωB97M-V, 0.55 (23%) in ωB97M(2) and 0.35 (15%) in CCSD(T). So ωB97M-V missed our pass mark (0.5 eV and 15%). On the 26 reactions by which the slabs' methods were checked, the mean absolute error was 0.72 eV (21% of the mean size) in ωB97M-V, 0.85 (25%) in ωB97M(2) and 0.32 (9.4%) in CCSD(T). On the 3 that burn ligands, the mean absolute error was 1.68 eV (2.7% of the mean size) in ωB97M-V, 1.68 (2.7%) in ωB97M(2) and 0.32 (2.1%) in CCSD(T) (on the 1 that gave a value). No scored case had Rh or Ir.", "enthalpy_at_25_°C_eV": {"CCSD(T)": 3.9, "ωB97M-V": 3.66, "ωB97M(2)": 4.75}}}, "doses": [{"dose": "Ir(EtCp)(cod)", "sum": "Ir(EtCp)(cod)(g) + Al* → IrAl(s) + 2/3 CCCHCHCC* + 1/3 CCHCHCCC* + 2/3 CCCHCCC* + CCHCHCC* + 49/6 H2(g)", "steps": [{"step": "Ir(EtCp)(cod)(g) → Ir(EtCp)(cod)*", "rev-vdW-DF2": [-0.97, 0.0, 3.6, 3.6, 3.5], "r²SCAN+rVV10": [-1.15, 0.0, 3.6, 3.6, 3.5], "optB88-vdW": [-1.14, 0.0, 3.6, 3.6, 3.5], "RPBE": [0.47, 0.47, -6.7, -5.7, -4.9]}, {"step": "Ir(EtCp)(cod)* → Ir(cyclo[CH2CH2CHCHCH2CHCHCH])(EtCp)* + H*", "rev-vdW-DF2": [-1.5, 0.48, 8.6, 9.3, 9.9], "r²SCAN+rVV10": [-1.84, 0.39, 9.5, 10.1, 10.6], "optB88-vdW": [-1.13, 0.6, 7.4, 8.4, 9.1], "RPBE": [0.05, 0.61, 7.3, 8.3, 9.0], "bonds_at_the_saddle": "C–H 1.64 Å", "log10_prefactor": 13.6}, {"step": "Ir(cyclo[CH2CH2CHCHCH2CHCHCH])(EtCp)* → Ir(EtCp)* + cyclo[CH2CH2CHCHCH2CHCHCH]*", "rev-vdW-DF2": [-0.29, 0.83, 3.6, 5.3, 6.5], "r²SCAN+rVV10": [-0.41, 0.85, 3.4, 5.1, 6.3], "optB88-vdW": [-0.37, 0.75, 4.5, 6.0, 7.1], "RPBE": [-0.82, 0.41, 8.0, 8.9, 9.6], "bonds_at_the_saddle": "Ir–C 2.55 Å", "log10_prefactor": 12.6}, {"step": "cyclo[CH2CH2CHCHCH2CHCHCH]* → cyclo[CCH2CH2CHCHCHCH2CH]* + H*", "rev-vdW-DF2": [-0.26, 0.43, 10.0, 10.5, 10.9], "r²SCAN+rVV10": [-0.32, 0.38, 10.5, 10.9, 11.2], "optB88-vdW": [-0.14, 0.59, 8.4, 9.2, 9.7], "RPBE": [-0.17, 0.54, 8.9, 9.6, 10.1], "bonds_at_the_saddle": "C–H 1.52 Å", "log10_prefactor": 14.3}, {"step": "cyclo[CCH2CH2CHCHCHCH2CH]* → cyclo[CCCH2CH2CHCHCHCH2]* + H*", "rev-vdW-DF2": [-0.64, 0.03, 13.0, 13.1, 13.1], "r²SCAN+rVV10": [-0.65, 0.01, 13.0, 13.1, 13.1], "optB88-vdW": [-0.65, 0.05, 13.0, 13.1, 13.1], "RPBE": [-0.62, 0.04, 13.0, 13.1, 13.1], "bonds_at_the_saddle": "C–H 1.42 Å", "log10_prefactor": 13.3}, {"step": "cyclo[CCCH2CH2CHCHCHCH2]* → cyclo[CCCH2CHCHCHCHCH2]* + H*", "rev-vdW-DF2": [-0.54, 0.82, 6.0, 7.3, 8.2], "r²SCAN+rVV10": [-0.68, 0.82, 6.0, 7.3, 8.2], "optB88-vdW": [-0.45, 0.78, 6.4, 7.6, 8.5], "RPBE": [-0.44, 0.81, 6.1, 7.4, 8.3], "bonds_at_the_saddle": "C–H 1.52 Å", "log10_prefactor": 14.5}, {"step": "Ir(EtCp)* → Ir(cyclo[C(CHCH3)CHCHCHCH])* + H*", "rev-vdW-DF2": [-0.14, 0.61, 7.7, 8.5, 9.1], "r²SCAN+rVV10": [-0.3, 0.63, 7.5, 8.3, 9.0], "optB88-vdW": [0.12, 0.65, 7.3, 8.2, 8.8], "RPBE": [0.34, 0.8, 5.6, 6.8, 7.7], "bonds_at_the_saddle": "C–H 1.67 Å", "log10_prefactor": 13.9}, {"step": "cyclo[CCCH2CHCHCHCHCH2]* → cyclo[CCCH2CHCHCHCHCH]* + H*", "rev-vdW-DF2": [0.22, 1.67, -2.7, 0.1, 2.2], "r²SCAN+rVV10": [0.28, 1.73, -3.4, -0.4, 1.7], "optB88-vdW": [0.18, 1.68, -2.9, 0.0, 2.1], "RPBE": [0.2, 1.72, -3.2, -0.3, 1.8], "bonds_at_the_saddle": "C–H 1.53 Å", "log10_prefactor": 14.8}, {"step": "Ir(cyclo[C(CHCH3)CHCHCHCH])* → Ir* + cyclo[C(CHCH3)CHCHCHCH]*", "rev-vdW-DF2": [0.77, 1.45, -1.6, 1.0, 2.9], "r²SCAN+rVV10": [0.91, 1.61, -3.3, -0.4, 1.7], "optB88-vdW": [0.64, 1.29, 0.1, 2.4, 4.1], "RPBE": [0.82, 1.75, -4.7, -1.5, 0.7], "bonds_at_the_saddle": "Ir–C 3.49 Å", "log10_prefactor": 13.8}, {"step": "cyclo[CCCH2CHCHCHCHCH]* → cyclo[CCCH2CHCHCCHCH]* + H*", "times": "2/3", "rev-vdW-DF2": [0.26, 1.39, 0.4, 2.7, 4.3], "r²SCAN+rVV10": [0.18, 1.37, 0.6, 2.8, 4.4], "optB88-vdW": [0.34, 1.51, -0.9, 1.6, 3.4], "RPBE": [0.29, 1.46, -0.4, 2.0, 3.8], "bonds_at_the_saddle": "C–H 1.70 Å", "log10_prefactor": 14.9}, {"step": "cyclo[CCCH2CHCHCHCHCH]* → cyclo[CCCH2CCHCHCHCH]* + H*", "times": "1/3", "rev-vdW-DF2": [0.73, 1.35, 0.2, 2.4, 4.0], "r²SCAN+rVV10": [0.68, 1.23, 1.4, 3.4, 4.9], "optB88-vdW": [0.8, 1.52, -1.6, 1.0, 2.8], "RPBE": [0.74, 1.5, -1.5, 1.1, 2.9], "bonds_at_the_saddle": "C–H 1.70 Å", "log10_prefactor": 14.3}, {"step": "cyclo[CCCH2CHCHCCHCH]* → cyclo[CCCH2CHCCCHCH]* + H*", "times": "2/3", "rev-vdW-DF2": [-0.27, 1.09, 3.1, 5.0, 6.3], "r²SCAN+rVV10": [-0.42, 1.11, 2.8, 4.7, 6.1], "optB88-vdW": [-0.2, 1.12, 2.8, 4.7, 6.1], "RPBE": [-0.13, 1.12, 2.8, 4.7, 6.0], "bonds_at_the_saddle": "C–H 1.59 Å", "log10_prefactor": 14.5}, {"step": "cyclo[CCCH2CCHCHCHCH]* → cyclo[CCCH2CCCHCHCH]* + H*", "times": "1/3", "rev-vdW-DF2": [-0.51, 0.86, 5.6, 7.0, 8.0], "r²SCAN+rVV10": [-0.66, 0.88, 5.4, 6.8, 7.9], "optB88-vdW": [-0.44, 0.91, 5.1, 6.6, 7.7], "RPBE": [-0.32, 0.82, 6.0, 7.3, 8.3], "bonds_at_the_saddle": "C–H 1.55 Å", "log10_prefactor": 14.6}, {"step": "cyclo[CCCH2CCCHCHCH]* → CH2CCCHCHCHCC*", "times": "1/3", "rev-vdW-DF2": [0.15, 1.1, 2.5, 4.4, 5.8], "r²SCAN+rVV10": [0.03, 1.15, 1.9, 4.0, 5.4], "optB88-vdW": [0.14, 1.02, 3.3, 5.1, 6.4], "RPBE": [0.03, 1.05, 2.9, 4.8, 6.2], "bonds_at_the_saddle": "C–C 2.58 Å", "log10_prefactor": 14.1}, {"step": "cyclo[CCCH2CHCCCHCH]* → cyclo[CCCHCHCCCHCH]* + H*", "times": "2/3", "rev-vdW-DF2": [-0.07, 1.14, 2.5, 4.4, 5.7], "r²SCAN+rVV10": [-0.15, 1.09, 3.1, 4.9, 6.1], "optB88-vdW": [0.02, 1.25, 1.3, 3.4, 4.9], "RPBE": [-0.04, 1.18, 2.0, 4.0, 5.4], "bonds_at_the_saddle": "C–H 1.50 Å", "log10_prefactor": 14.4}, {"step": "cyclo[C(CHCH3)CHCHCHCH]* → cyclo[C(CHCH2)CHCHCHCH]* + H*", "rev-vdW-DF2": [-0.41, 0.58, 7.1, 7.9, 8.6], "r²SCAN+rVV10": [-0.53, 0.47, 8.2, 8.9, 9.4], "optB88-vdW": [-0.31, 0.71, 5.7, 6.8, 7.6], "RPBE": [-0.15, 0.81, 4.6, 5.9, 6.8], "bonds_at_the_saddle": "C–H 1.47 Å", "log10_prefactor": 13.0}, {"step": "cyclo[C(CHCH2)CHCHCHCH]* → cyclo[C(CCH2)CHCHCHCH]* + H*", "rev-vdW-DF2": [0.42, 1.03, 3.7, 5.4, 6.5], "r²SCAN+rVV10": [0.39, 1.03, 3.7, 5.4, 6.6], "optB88-vdW": [0.51, 1.15, 2.4, 4.3, 5.7], "RPBE": [0.5, 1.13, 2.6, 4.5, 5.8], "bonds_at_the_saddle": "C–H 1.63 Å", "log10_prefactor": 14.4}, {"step": "cyclo[CCCHCHCCCHCH]* → CHCHCCCHCHCC*", "times": "2/3", "rev-vdW-DF2": [0.17, 1.91, -6.1, -2.6, -0.1], "r²SCAN+rVV10": [0.12, 2.1, -8.2, -4.3, -1.6], "optB88-vdW": [0.05, 1.81, -5.1, -1.8, 0.6], "RPBE": [-0.01, 1.79, -4.9, -1.6, 0.7], "bonds_at_the_saddle": "C–C 1.98 Å", "log10_prefactor": 14.2}, {"step": "cyclo[C(CCH2)CHCHCHCH]* → cyclo[C(CCH)CHCHCHCH]* + H*", "rev-vdW-DF2": [-0.01, 0.7, 6.8, 7.9, 8.7], "r²SCAN+rVV10": [-0.05, 0.69, 6.9, 7.9, 8.7], "optB88-vdW": [-0.07, 0.73, 6.5, 7.6, 8.4], "RPBE": [-0.13, 0.79, 5.9, 7.1, 8.0], "bonds_at_the_saddle": "C–H 1.54 Å", "log10_prefactor": 14.1}, {"step": "CH2CCCHCHCHCC* → CH2CCCHCHCH* + C2*", "times": "1/3", "rev-vdW-DF2": [0.19, 1.21, 0.3, 2.4, 4.0], "r²SCAN+rVV10": [0.1, 1.2, 0.4, 2.5, 4.1], "optB88-vdW": [0.19, 1.25, -0.3, 2.0, 3.6], "RPBE": [0.16, 1.28, -0.5, 1.8, 3.4], "bonds_at_the_saddle": "C–C 2.01 Å", "log10_prefactor": 13.0}, {"step": "cyclo[C(CCH)CHCHCHCH]* → cyclo[C(CCH)CCHCHCH]* + H*", "rev-vdW-DF2": [-0.1, 0.55, 8.5, 9.3, 9.9], "r²SCAN+rVV10": [-0.16, 0.51, 8.9, 9.7, 10.2], "optB88-vdW": [-0.07, 0.62, 7.8, 8.7, 9.4], "RPBE": [-0.16, 0.5, 9.1, 9.8, 10.3], "bonds_at_the_saddle": "C–H 1.53 Å", "log10_prefactor": 14.1}, {"step": "CHCHCCCHCHCC* → CCCHCHCC* + C2H2*", "times": "2/3", "rev-vdW-DF2": [0.04, 1.46, -1.7, 0.9, 2.8], "r²SCAN+rVV10": [-0.19, 1.46, -1.8, 0.9, 2.7], "optB88-vdW": [0.12, 1.53, -2.5, 0.3, 2.2], "RPBE": [0.05, 1.46, -1.7, 0.9, 2.7], "bonds_at_the_saddle": "C–C 2.12 Å", "log10_prefactor": 13.7}, {"step": "cyclo[C(CCH)CCHCHCH]* → cyclo[C(CC)CCHCHCH]* + H*", "rev-vdW-DF2": [0.35, 1.35, 0.2, 2.5, 4.2], "r²SCAN+rVV10": [0.3, 1.37, 0.1, 2.4, 4.1], "optB88-vdW": [0.39, 1.43, -0.6, 1.9, 3.6], "RPBE": [0.51, 1.53, -1.6, 1.0, 2.9], "bonds_at_the_saddle": "C–H 1.43 Å", "log10_prefactor": 14.4}, {"step": "cyclo[C(CC)CCHCHCH]* → cyclo[CCCHCHCH]* + C2*", "rev-vdW-DF2": [0.31, 1.66, -4.0, -1.0, 1.1], "r²SCAN+rVV10": [0.23, 1.75, -5.0, -1.8, 0.5], "optB88-vdW": [0.22, 1.62, -3.6, -0.7, 1.4], "RPBE": [0.25, 1.66, -4.0, -1.0, 1.1], "bonds_at_the_saddle": "C–C 1.95 Å", "log10_prefactor": 13.6}, {"step": "CH2CCCHCHCH* → CH2CCCHCHC* + H*", "times": "1/3", "rev-vdW-DF2": [0.03, 0.87, 5.0, 6.5, 7.5], "r²SCAN+rVV10": [0.13, 1.01, 3.6, 5.3, 6.5], "optB88-vdW": [-0.02, 0.86, 5.2, 6.6, 7.7], "RPBE": [0.11, 0.83, 5.5, 6.9, 7.9], "bonds_at_the_saddle": "C–H 1.34 Å", "log10_prefactor": 14.2}, {"step": "CH2CCCHCHC* → CHCCCHCHC* + H*", "times": "1/3", "rev-vdW-DF2": [0.21, 1.25, 1.7, 3.7, 5.2], "r²SCAN+rVV10": [0.0, 1.28, 1.5, 3.5, 5.0], "optB88-vdW": [0.3, 1.32, 1.1, 3.2, 4.7], "RPBE": [0.24, 1.35, 0.7, 2.9, 4.5], "bonds_at_the_saddle": "C–H 1.48 Å", "log10_prefactor": 14.8}, {"step": "CHCCCHCHC* → CCHCHCCC* + H*", "times": "1/3", "rev-vdW-DF2": [-0.11, 0.9, 4.8, 6.3, 7.4], "r²SCAN+rVV10": [-0.14, 0.91, 4.7, 6.2, 7.3], "optB88-vdW": [-0.14, 0.9, 4.8, 6.3, 7.4], "RPBE": [-0.06, 0.95, 4.3, 5.9, 7.0], "bonds_at_the_saddle": "C–H 1.45 Å", "log10_prefactor": 14.2}, {"step": "cyclo[CCCHCHCH]* → CCHCHCHC*", "rev-vdW-DF2": [-0.34, 0.81, 4.7, 6.2, 7.2], "r²SCAN+rVV10": [-0.4, 0.86, 4.3, 5.8, 6.9], "optB88-vdW": [-0.27, 0.81, 4.8, 6.2, 7.2], "RPBE": [-0.35, 0.87, 4.1, 5.7, 6.8], "bonds_at_the_saddle": "C–C 2.25 Å", "log10_prefactor": 13.3}, {"step": "CCHCHCHC* → CCHCHCC* + H*", "rev-vdW-DF2": [0.66, 1.93, -6.2, -2.8, -0.4], "r²SCAN+rVV10": [0.67, 1.96, -6.4, -3.0, -0.6], "optB88-vdW": [0.66, 1.97, -6.6, -3.2, -0.7], "RPBE": [0.85, 2.13, -8.3, -4.5, -1.9], "bonds_at_the_saddle": "C–H 1.36 Å", "log10_prefactor": 14.2}, {"step": "C2H2* → CHC* + H*", "times": "2/3", "rev-vdW-DF2": [0.52, 1.67, -2.4, 0.5, 2.6], "r²SCAN+rVV10": [0.47, 1.72, -2.9, 0.1, 2.2], "optB88-vdW": [0.55, 1.74, -3.1, -0.1, 2.0], "RPBE": [0.57, 1.69, -2.6, 0.3, 2.4], "bonds_at_the_saddle": "C–H 1.43 Å", "log10_prefactor": 15.2}, {"step": "CHC* + C2* → CCHCC*", "times": "2/3", "rev-vdW-DF2": [0.16, 1.29, -0.5, 1.8, 3.5], "r²SCAN+rVV10": [0.38, 1.48, -2.5, 0.2, 2.1], "optB88-vdW": [0.18, 1.31, -0.7, 1.7, 3.4], "RPBE": [0.03, 1.27, -0.3, 2.1, 3.7], "bonds_at_the_saddle": "C–C 2.02 Å", "log10_prefactor": 13.2}, {"step": "CCHCC* + C2* → CCCHCCC*", "times": "2/3", "rev-vdW-DF2": [-0.08, 1.36, -1.4, 1.2, 2.9], "r²SCAN+rVV10": [0.07, 1.49, -2.8, 0.0, 1.9], "optB88-vdW": [-0.15, 1.33, -1.1, 1.4, 3.1], "RPBE": [-0.25, 1.35, -1.2, 1.2, 3.0], "bonds_at_the_saddle": "C–C 2.06 Å", "log10_prefactor": 13.1}, {"step": "2 H* → H2*, with no saddle by assumption", "times": "49/6", "note": "Many starts of H2* fell apart as they relaxed on the learned potential PET-MAD, so the simulation lets it split and rejoin with no saddle, beside any path that has one. DFT didn't test that.", "reaction_energy_eV": {"rev-vdW-DF2": 1.2, "r²SCAN+rVV10": 1.43, "optB88-vdW": 1.09, "RPBE": 1.04}}, {"step": "H2* → H2(g)", "times": "49/6", "rev-vdW-DF2": [0.04, 0.04, 11.7, 11.6, 11.5], "r²SCAN+rVV10": [0.04, 0.04, 11.7, 11.6, 11.5], "optB88-vdW": [0.06, 0.06, 11.5, 11.5, 11.4], "RPBE": [-0.01, 0.0, 12.2, 12.0, 11.9], "log10_prefactor": 11.9}, {"step": "Ir* → Ir(s)", "reaction_energy_eV": {"rev-vdW-DF2": -1.71, "r²SCAN+rVV10": -1.82, "optB88-vdW": -1.55, "RPBE": -1.53}}, {"step": "1/3 Ir(s) + Al* → 1/3 IrAl3(s)", "times": "3", "reaction_energy_eV": {"rev-vdW-DF2": 0.01, "r²SCAN+rVV10": -0.05, "optB88-vdW": 0.0, "RPBE": -0.2}}, {"step": "1/2 IrAl3(s) → 1/2 IrAl(s) + Al*", "times": "2", "reaction_energy_eV": {"rev-vdW-DF2": -0.5, "r²SCAN+rVV10": -0.49, "optB88-vdW": -0.49, "RPBE": -0.29}}]}, {"dose": "AlI3", "sum": "AlI3(g) → Al* + 3/2 I2(g)", "steps": [{"step": "AlI3(g) → AlI3*", "rev-vdW-DF2": [-3.26, 0.0, 4.6, 4.6, 4.5], "r²SCAN+rVV10": [-3.6, 0.0, 4.4, 4.6, 4.5], "optB88-vdW": [-3.19, 0.0, 4.6, 4.6, 4.5], "RPBE": [-1.97, 0.0, 4.6, 4.6, 4.5]}, {"step": "AlI3* → AlI* + 2 I*, with no saddle by assumption", "note": "Many starts of AlI3* fell apart as they relaxed on the learned potential PET-MAD, so the simulation lets it split and rejoin with no saddle, beside any path that has one. DFT didn't test that.", "reaction_energy_eV": {"rev-vdW-DF2": -0.53, "r²SCAN+rVV10": -0.68, "optB88-vdW": -0.4, "RPBE": -0.55}}, {"step": "AlI* → Al* + I*", "rev-vdW-DF2": [0.22, 0.58, 6.2, 7.2, 8.0], "r²SCAN+rVV10": [0.24, 0.65, 5.4, 6.6, 7.4], "optB88-vdW": [0.33, 0.61, 5.9, 7.0, 7.8], "RPBE": [0.63, 0.87, 3.1, 4.7, 5.8], "bonds_at_the_saddle": "Al–I 2.78 Å", "log10_prefactor": 12.3}, {"step": "2 I* → I2(g)", "times": "3/2", "note": "No minimum was found for I2*, whose pieces stand for it.", "rev-vdW-DF2": [3.62, 3.62, -22.3, -15.7, -11.1], "r²SCAN+rVV10": [4.08, 4.08, -27.1, -19.7, -14.6], "optB88-vdW": [3.49, 3.49, -20.9, -14.6, -10.2], "RPBE": [2.67, 2.67, -12.2, -7.4, -4.0], "log10_prefactor": 16.1}]}, {"dose": "H2", "sum": "2/3 CCCHCHCC* + 1/3 CCHCHCCC* + 2/3 CCCHCCC* + CCHCHCC* + 38/3 H2(g) → 15/2 C2H4(g)", "steps": [{"step": "CCCHCHCC* → CCCHCCC* + H*", "times": "2/3", "rev-vdW-DF2": [0.93, 2.06, -6.4, -2.8, -0.3], "r²SCAN+rVV10": [1.01, 2.16, -7.5, -3.7, -1.0], "optB88-vdW": [0.92, 2.07, -6.5, -2.9, -0.3], "RPBE": [0.93, 2.2, -7.9, -4.1, -1.3], "bonds_at_the_saddle": "C–H 1.51 Å", "log10_prefactor": 15.3}, {"step": "CCHCHCCC* → CCHCHC* + C2*", "times": "1/3", "rev-vdW-DF2": [0.13, 1.67, -4.3, -1.2, 0.9], "r²SCAN+rVV10": [0.07, 1.75, -5.1, -1.9, 0.3], "optB88-vdW": [0.24, 1.81, -5.8, -2.5, -0.2], "RPBE": [0.26, 1.77, -5.3, -2.1, 0.1], "bonds_at_the_saddle": "C–C 1.89 Å", "log10_prefactor": 13.5}, {"step": "CCCHCCC* → CCHCC* + C2*", "times": "4/3", "rev-vdW-DF2": [0.08, 1.44, -2.1, 0.5, 2.3], "r²SCAN+rVV10": [-0.07, 1.42, -1.9, 0.7, 2.5], "optB88-vdW": [0.15, 1.49, -2.6, 0.1, 2.0], "RPBE": [0.25, 1.6, -3.8, -0.9, 1.1], "bonds_at_the_saddle": "C–C 2.06 Å", "log10_prefactor": 13.2}, {"step": "CCHCHCC* → CHCHCC* + C*", "rev-vdW-DF2": [0.93, 1.87, -6.1, -2.7, -0.3], "r²SCAN+rVV10": [0.74, 1.82, -5.7, -2.4, 0.0], "optB88-vdW": [0.98, 1.85, -5.9, -2.6, -0.2], "RPBE": [1.12, 1.8, -5.4, -2.2, 0.1], "bonds_at_the_saddle": "C–C 2.19 Å", "log10_prefactor": 13.7}, {"step": "CCHCHC* → 2 CHC*", "times": "1/3", "rev-vdW-DF2": [0.66, 1.85, -5.3, -1.9, 0.4], "r²SCAN+rVV10": [0.38, 1.82, -5.0, -1.7, 0.6], "optB88-vdW": [0.69, 1.77, -4.4, -1.2, 1.0], "RPBE": [0.73, 1.9, -5.9, -2.4, 0.0], "bonds_at_the_saddle": "C–C 2.20 Å", "log10_prefactor": 14.3}, {"step": "CHCHCC* → C2H2* + C2*", "rev-vdW-DF2": [-0.18, 1.35, -1.0, 1.4, 3.1], "r²SCAN+rVV10": [-0.38, 1.4, -1.5, 1.0, 2.7], "optB88-vdW": [-0.17, 1.39, -1.4, 1.0, 2.8], "RPBE": [-0.06, 1.42, -1.8, 0.8, 2.6], "bonds_at_the_saddle": "C–C 1.97 Å", "log10_prefactor": 13.3}, {"step": "CCHCC* → CHC* + C2*", "times": "4/3", "rev-vdW-DF2": [-0.16, 1.13, 0.9, 3.0, 4.4], "r²SCAN+rVV10": [-0.38, 1.1, 1.3, 3.3, 4.6], "optB88-vdW": [-0.18, 1.13, 1.0, 3.0, 4.5], "RPBE": [-0.03, 1.24, -0.2, 2.0, 3.6], "bonds_at_the_saddle": "C–C 2.02 Å", "log10_prefactor": 12.9}, {"step": "H2(g) → H2*", "times": "38/3", "rev-vdW-DF2": [-0.04, 0.0, 5.8, 5.7, 5.7], "r²SCAN+rVV10": [-0.04, 0.0, 5.8, 5.7, 5.7], "optB88-vdW": [-0.06, 0.0, 5.8, 5.7, 5.7], "RPBE": [0.01, 0.01, 5.8, 5.7, 5.7]}, {"step": "H2* → 2 H*, with no saddle by assumption", "times": "38/3", "note": "Many starts of H2* fell apart as they relaxed on the learned potential PET-MAD, so the simulation lets it split and rejoin with no saddle, beside any path that has one. DFT didn't test that.", "reaction_energy_eV": {"rev-vdW-DF2": -1.2, "r²SCAN+rVV10": -1.43, "optB88-vdW": -1.09, "RPBE": -1.04}}, {"step": "C2H2* + H* → CH2CH*", "rev-vdW-DF2": [0.55, 1.07, 1.1, 3.1, 4.5], "r²SCAN+rVV10": [0.69, 1.19, -0.2, 2.1, 3.6], "optB88-vdW": [0.53, 1.08, 1.0, 3.0, 4.4], "RPBE": [0.45, 1.02, 1.6, 3.5, 4.9], "bonds_at_the_saddle": "C–H 1.42 Å", "log10_prefactor": 12.6}, {"step": "2 C* → C2*", "times": "1/2", "note": "Its top isn't a converged saddle, but is held where a learned potential's was.", "rev-vdW-DF2": [-1.36, 0.92, 3.3, 5.0, 6.2], "r²SCAN+rVV10": [-1.42, 1.14, 1.0, 3.1, 4.6], "optB88-vdW": [-1.36, 0.95, 3.1, 4.8, 6.1], "RPBE": [-1.6, 0.92, 3.4, 5.0, 6.2], "log10_prefactor": 13.2}, {"step": "C2* + H* → CHC*", "times": "9/2", "rev-vdW-DF2": [0.0, 1.05, 1.8, 3.7, 5.0], "r²SCAN+rVV10": [0.06, 1.13, 1.0, 3.0, 4.5], "optB88-vdW": [0.0, 1.1, 1.3, 3.3, 4.7], "RPBE": [-0.08, 1.05, 1.8, 3.7, 5.1], "bonds_at_the_saddle": "C–H 1.48 Å", "log10_prefactor": 13.0}, {"step": "CHC* + H* → CH2C*", "times": "13/2", "rev-vdW-DF2": [0.04, 1.1, 1.3, 3.3, 4.8], "r²SCAN+rVV10": [0.23, 1.21, 0.1, 2.4, 3.9], "optB88-vdW": [-0.04, 1.11, 1.2, 3.2, 4.7], "RPBE": [-0.1, 1.03, 2.0, 3.9, 5.3], "bonds_at_the_saddle": "C–H 1.39 Å", "log10_prefactor": 13.0}, {"step": "CH2C* + H* → CH2CH*", "times": "13/2", "rev-vdW-DF2": [0.0, 0.53, 6.5, 7.5, 8.2], "r²SCAN+rVV10": [-0.02, 0.53, 6.4, 7.4, 8.1], "optB88-vdW": [0.02, 0.54, 6.4, 7.4, 8.1], "RPBE": [-0.02, 0.65, 5.2, 6.4, 7.2], "bonds_at_the_saddle": "C–H 1.51 Å", "log10_prefactor": 12.1}, {"step": "CH2CH* + H* → C2H4*", "times": "15/2", "rev-vdW-DF2": [-0.05, 0.63, 5.7, 6.9, 7.7], "r²SCAN+rVV10": [0.02, 0.66, 5.5, 6.7, 7.6], "optB88-vdW": [-0.14, 0.66, 5.4, 6.7, 7.5], "RPBE": [-0.14, 0.64, 5.7, 6.9, 7.7], "bonds_at_the_saddle": "C–H 1.52 Å", "log10_prefactor": 12.5}, {"step": "C2H4* → C2H4(g)", "times": "15/2", "rev-vdW-DF2": [1.34, 1.34, 3.1, 5.4, 7.0], "r²SCAN+rVV10": [1.57, 1.57, 0.6, 3.3, 5.2], "optB88-vdW": [1.24, 1.24, 4.1, 6.3, 7.7], "RPBE": [0.69, 0.69, 10.0, 11.1, 11.9], "log10_prefactor": 17.2}]}]}, "competing_reactions": {"fastest_steps_of_each_reactant_and_ligand": {"Ir(EtCp)(cod)*": [{"step": "Ir(EtCp)(cod)* → Ir(EtCp)(cod)(g)", "rev-vdW-DF2": [0.97, 0.97, 7.9, 9.6, 10.8], "r²SCAN+rVV10": [1.15, 1.15, 6.0, 8.0, 9.4], "optB88-vdW": [1.14, 1.14, 6.1, 8.2, 9.6], "RPBE": [-0.47, 0.0, 13.0, 13.1, 13.1], "log10_prefactor": 18.2}, {"step": "Ir(EtCp)(cod)* → Ir(cyclo[CH2CH2CHCHCH2CHCHCH])(EtCp)* + H*", "values": "as above"}, {"step": "Ir(EtCp)(cod)* → Ir(cyclo[C(CHCH3)CHCHCHCH])(cod)* + H*", "rev-vdW-DF2": [-1.44, 0.72, 5.7, 6.9, 7.8], "r²SCAN+rVV10": [-1.74, 0.6, 7.0, 8.0, 8.7], "optB88-vdW": [-1.17, 0.92, 3.5, 5.1, 6.2], "RPBE": [-0.08, 0.92, 3.6, 5.2, 6.3], "bonds_at_the_saddle": "C–H 1.51 Å", "log10_prefactor": 13.2}], "AlI3*": [{"step": "AlI3* → AlI* + 2 I*, with no saddle by assumption", "values": "as above"}, {"step": "AlI3* → AlI2* + I*", "rev-vdW-DF2": [-0.03, 0.03, 12.0, 12.1, 12.1], "r²SCAN+rVV10": [-0.07, 0.01, 12.3, 12.3, 12.3], "optB88-vdW": [0.04, 0.05, 11.8, 11.9, 12.0], "RPBE": [-0.06, 0.06, 11.7, 11.9, 11.9], "bonds_at_the_saddle": "Al–I 3.28 Å", "log10_prefactor": 12.4}, {"step": "AlI3* → AlI3(g)", "rev-vdW-DF2": [3.26, 3.26, -16.5, -10.7, -6.6], "r²SCAN+rVV10": [3.6, 3.6, -20.2, -13.7, -9.2], "optB88-vdW": [3.19, 3.19, -15.7, -10.0, -6.0], "RPBE": [1.97, 1.97, -2.7, 0.7, 3.1], "log10_prefactor": 18.0}], "H2*": [{"step": "H2* → 2 H*, with no saddle by assumption", "values": "as above"}, {"step": "H2* → H2(g)", "values": "as above"}, {"step": "H2* → 2 H*", "rev-vdW-DF2": [-1.2, 0.11, 10.2, 10.4, 10.5], "r²SCAN+rVV10": [-1.43, 0.03, 11.0, 11.0, 11.1], "optB88-vdW": [-1.09, 0.13, 10.0, 10.2, 10.3], "RPBE": [-1.04, 0.21, 9.1, 9.5, 9.8], "bonds_at_the_saddle": "H–H 0.77 Å", "log10_prefactor": 11.3}], "(EtCp)*": [{"step": "(EtCp)* → cyclo[C(CHCH3)CHCHCHCH]* + H*", "rev-vdW-DF2": [-0.41, 0.23, 11.5, 11.7, 11.9], "r²SCAN+rVV10": [-0.58, 0.16, 12.3, 12.4, 12.4], "optB88-vdW": [-0.3, 0.32, 10.6, 11.0, 11.2], "RPBE": [-0.27, 0.4, 9.8, 10.3, 10.6], "bonds_at_the_saddle": "C–H 1.45 Å", "log10_prefactor": 13.8}], "cod*": [{"step": "cod* → cyclo[CH2CH2CHCHCH2CHCHCH]* + H*", "rev-vdW-DF2": [-0.01, 0.8, 6.2, 7.4, 8.2], "r²SCAN+rVV10": [-0.1, 0.83, 6.0, 7.2, 8.1], "optB88-vdW": [0.05, 0.88, 5.4, 6.7, 7.7], "RPBE": [0.18, 0.93, 4.9, 6.3, 7.3], "bonds_at_the_saddle": "C–H 1.64 Å", "log10_prefactor": 14.4}, {"step": "cod* → cod(g)", "rev-vdW-DF2": [1.85, 1.85, -0.2, 3.1, 5.5], "r²SCAN+rVV10": [2.23, 2.23, -4.2, -0.2, 2.6], "optB88-vdW": [1.66, 1.66, 1.8, 4.8, 6.9], "RPBE": [0.12, 0.12, 13.0, 13.1, 13.1], "log10_prefactor": 19.4}]}, "the_precursor_alone": {"about": "One dose and purge of the precursor on the clean face at 400 °C, in rev-vdW-DF2's simulation.", "gases_given_off_less_taken_up_per_nm2": {"H2(g)": 7.4, "Ir(EtCp)(cod)(g)": -0.91}, "left_on_each_nm2": {"C2*": 1.3, "CCCHCHCC*": 0.59, "CCHCHCC*": 0.4, "CCHCHCCC*": 0.3, "cyclo[C(CC)CCHCHCH]*": 0.26, "CCHCHCHC*": 0.24}, "one_of_its_routes": "Ir(EtCp)(cod)(g) → Ir(s) + cyclo[C(CC)CCHCHCH]* + CCCHCHCC* + 8 H2(g) + C2*", "steps": [{"step": "Ir(EtCp)(cod)(g) → Ir(EtCp)(cod)*", "values": "as above"}, {"step": "Ir(EtCp)(cod)* → Ir(cyclo[CH2CH2CHCHCH2CHCHCH])(EtCp)* + H*", "values": "as above"}, {"step": "Ir(cyclo[CH2CH2CHCHCH2CHCHCH])(EtCp)* → Ir(EtCp)* + cyclo[CH2CH2CHCHCH2CHCHCH]*", "values": "as above"}, {"step": "cyclo[CH2CH2CHCHCH2CHCHCH]* → cyclo[CCH2CH2CHCHCHCH2CH]* + H*", "values": "as above"}, {"step": "cyclo[CCH2CH2CHCHCHCH2CH]* → cyclo[CCCH2CH2CHCHCHCH2]* + H*", "values": "as above"}, {"step": "cyclo[CCCH2CH2CHCHCHCH2]* → cyclo[CCCH2CHCHCHCHCH2]* + H*", "values": "as above"}, {"step": "Ir(EtCp)* → Ir(cyclo[C(CHCH3)CHCHCHCH])* + H*", "values": "as above"}, {"step": "cyclo[CCCH2CHCHCHCHCH2]* → cyclo[CCCH2CHCHCHCHCH]* + H*", "values": "as above"}, {"step": "Ir(cyclo[C(CHCH3)CHCHCHCH])* → Ir* + cyclo[C(CHCH3)CHCHCHCH]*", "values": "as above"}, {"step": "cyclo[CCCH2CHCHCHCHCH]* → cyclo[CCCH2CHCHCCHCH]* + H*", "values": "as above"}, {"step": "cyclo[CCCH2CHCHCCHCH]* → cyclo[CCCH2CHCCCHCH]* + H*", "values": "as above"}, {"step": "cyclo[CCCH2CHCCCHCH]* → cyclo[CCCHCHCCCHCH]* + H*", "values": "as above"}, {"step": "cyclo[C(CHCH3)CHCHCHCH]* → cyclo[C(CHCH2)CHCHCHCH]* + H*", "values": "as above"}, {"step": "cyclo[C(CHCH2)CHCHCHCH]* → cyclo[C(CCH2)CHCHCHCH]* + H*", "values": "as above"}, {"step": "cyclo[CCCHCHCCCHCH]* → CHCHCCCHCHCC*", "values": "as above"}, {"step": "cyclo[C(CCH2)CHCHCHCH]* → cyclo[C(CCH)CHCHCHCH]* + H*", "values": "as above"}, {"step": "cyclo[C(CCH)CHCHCHCH]* → cyclo[C(CCH)CCHCHCH]* + H*", "values": "as above"}, {"step": "CHCHCCCHCHCC* → CCCHCHCC* + C2H2*", "values": "as above"}, {"step": "cyclo[C(CCH)CCHCHCH]* → cyclo[C(CC)CCHCHCH]* + H*", "values": "as above"}, {"step": "C2H2* → CHC* + H*", "values": "as above"}, {"step": "CHC* → C2* + H*", "rev-vdW-DF2": [0.0, 1.06, 3.1, 4.9, 6.2], "r²SCAN+rVV10": [-0.06, 1.07, 3.0, 4.8, 6.1], "optB88-vdW": [0.0, 1.09, 2.7, 4.6, 5.9], "RPBE": [0.08, 1.14, 2.3, 4.2, 5.6], "bonds_at_the_saddle": "C–H 1.48 Å", "log10_prefactor": 14.2}, {"step": "2 H* → H2*, with no saddle by assumption", "times": "8", "values": "as above"}, {"step": "H2* → H2(g)", "times": "8", "values": "as above"}, {"step": "Ir* → Ir(s)", "values": "as above"}]}, "by_thermodynamics": {"about": "Each reactant's most favourable overall reaction by itself or with the film, whatever its rate, among the calculated solids and this network's gases, by rev-vdW-DF2's free energy at 300 °C.", "Ir(EtCp)(cod)": {"reaction": "Ir(EtCp)(cod)(g) → Ir(s) + 39/4 C(s) + 21/4 CH4(g)", "electronic energy, and free energy at 200, 300 and 400 °C with each gas at 1 bar, in eV": {"rev-vdW-DF2": [-5.79, -8.85, -9.42, -9.96], "r²SCAN+rVV10": [-5.97, -9.03, -9.59, -10.14], "optB88-vdW": [-5.98, -9.04, -9.61, -10.15], "RPBE": [-5.19, -8.25, -8.82, -9.37]}, "agreement": "The functionals agree on the sign at 300 °C, where they differ by up to 0.79 eV, or 8% of its mean size."}, "AlI3": "none", "H2": "none"}, "decomposition_in_the_gas": {"method": "Single points in Gaussian bases in our DFT code, on PBE0-D3(BJ) structures, for the single steps that a search with the learned potential OrbMol-v2 found likeliest. Saddles have transition-state theory's rates, and bonds that break without one a ceiling, from rejoining at every collision. The rates are for 10 Pa of the vapour in 100 Pa of N2, and are forward ones alone, so less is lost where the products rejoin. Surfaces, chains and routes of several steps aren't counted, and can be far faster. Against 5 measured rates of silanes' and aluminium alkyls' eliminations at high pressure, the rates were off by a mean factor of 18.1 in ωB97M-V, 19.8 in PBE0-D3(BJ) and 86.0 in r²SCAN-D4. As free-energy barriers, in ωB97M-V, 8 differences between them of over 0.2 eV (0.68 on average) were 29% off, and 100% had the right sign. So ωB97M-V missed our pass mark (tenfold, with differences under 50% off and 85% right in sign). No transition metal's rate was checked, nor the slowing at low pressure. These rates aren't in the simulation.", "Ir(EtCp)(cod)": {"fastest_at_400_°C": "Ir(EtCp)(cod) → Ir(cyclo[C(CH2)CHCHCHCH])(cod) + CH3", "doubts": ["A cyclic diene can pass its hydrogens to the metal and on to another ligand, or lose them as H2, in several steps, which the total lacks."], "log10 of a ceiling on the calculated channels' forward rate per second at 200, 300 and 400 °C": {"ωB97M-V": [-18.6, -12.0, -7.3], "PBE0-D3(BJ)": [-16.9, -10.6, -6.1], "r²SCAN-D4": [-13.4, -7.7, -3.7], "ωB97M(2)": [-18.9, -12.2, -7.5]}}, "AlI3": {"fastest_at_400_°C": "AlI3 → AlI2 + I", "log10 of a ceiling on the calculated channels' forward rate per second at 200, 300 and 400 °C": {"ωB97M-V": [-21.0, -15.3, -11.3], "PBE0-D3(BJ)": [-20.9, -15.2, -11.2], "r²SCAN-D4": [-20.4, -14.8, -10.9], "ωB97M(2)": [-22.0, -16.1, -12.0], "CCSD(T)": [-21.9, -16.1, -12.0]}, "notes_on_the_results": {"doubts": ["The splitting of Al2I6 isn't counted as decomposition. In ωB97M-V, 14.1% of the formula units in 10 Pa are single AlI3 at 100 °C, and 100% at 400 °C. The total lacks their reactions with each other, and the oligomers' own channels."]}}, "H2": {"fastest_at_400_°C": "H2 → 2 H", "log10 of a ceiling on the calculated channels' forward rate per second at 200, 300 and 400 °C": {"ωB97M-V": [-39.8, -31.6, -25.8], "PBE0-D3(BJ)": [-38.0, -30.1, -24.5], "r²SCAN-D4": [-39.4, -31.3, -25.6], "ωB97M(2)": [-39.8, -31.6, -25.8], "CCSD(T)": [-40.2, -31.9, -26.1]}}}}, "simulated_growth": {"about": "Simulated every 25 °C. Growth is the metal's atoms a nm² in the last cycle, and counts from 0.15. It's unlimited, as in chemical vapour deposition, if it's over 30 or if a dose of the precursor by itself still deposits over a quarter as much after 200 to 1,900 s of it, on the shared steps, which lack any traps or routes that this cycle's add. That deposit may then still be changing, by tenfold or more. What one reactant deposits otherwise is named at about that share, and etching is a net loss of the metal. Such rates assume an endless supply of gas. Self-limited growth needn't be saturated, since the cycle may clear the residues that stop a reactant by itself. A window is where growth is self-limited, the metal's share of the deposit is within 9 at.% of the film's, the precursor doesn't go on depositing with its residues, and no foreign solid is named. One is named only if it's favoured at the end of every dose (in unlimited growth, of the precursor's), among the elements and the incomplete set of compounds, nearly all binary, that were calculated. The face also has to hold over one atom a nm² of each of its foreign elements, even if only in whole ligands, so a solid may be favoured within a window too. Of several, the one that gains most for each of its atoms is named, though another may be more stable. All four functionals put every checked deposition from a halide, a carbonyl or RuO4 too far uphill, by about half of its enthalpy's mean size, so a lack of growth, or etching, may be false even where they agree.", "doubt": "The precursor's carbon has no sink in the model's main runs, so any that stays shuts the face, and limits the growth by assumption. A lack of deposition by the precursor alone, or a window's upper end, is therefore no sign that it's stable. In the other limit, if its carbon can also become graphite with no barrier, which may be too easy, the precursor alone first goes on depositing at 400 °C in rev-vdW-DF2. Only bare C atoms and chains become graphite, so any other fragments can jam the face, and delay that by over 100 K.", "rev-vdW-DF2": {"outcomes": {"50 to 350 °C": "no growth of IrAl", "375 °C": "no growth of IrAl, with solid C favoured", "400 °C": "no growth of IrAl", "425 to 650 °C": "self-limited growth"}, "°C": [100, 150, 200, 250, 300, 350, 400], "Ir in a cycle": [0, 0, 0.018, 0.019, 0.0094, 0, 0.13], "Al in a cycle": [0, 0, 0.018, 0.019, 0.0094, 0, 0.13], "Ir from the precursor alone, with no sink for its carbon": [0, 0, 0, 0, 0, 0, 0], "Ir from the precursor alone, if its residues can form solids, and its carbon graphite, with no barrier": [0, 0, 0, 0, 0.0091, 0.014, 0.23], "still_changing_in_the_last_cycle": "200 to 225 and 350 °C", "earlier_cycles_that_did_grow_where_the_last_doesn't,_if_ten_or_more": {"400 °C": 18}, "C left in broken ligands by its first dose": [19, 18, 16, 14, 13, 13, 14], "at_400_°C_where_the_cycles_give_no_growth": {"left_on_each_nm2": {"AlI*": 6.1, "Al*": 2.3, "CCHCHCC*": 1.1, "CCHCHCHC*": 0.91}}}, "r²SCAN+rVV10": {"outcomes": {"50 to 300 °C": "no growth of IrAl", "325 to 450 °C": "no growth of IrAl, with solid C favoured", "475 °C": "self-limited growth, with solid C favoured", "500 to 650 °C": "self-limited growth"}, "°C": [100, 150, 200, 250, 300, 350, 400], "Ir in a cycle": [0, 0, 0.011, 0.1, 0.035, 0.0056, 0.033], "Al in a cycle": [0, 0, 0.011, 0.1, 0.035, 0.0056, 0.033], "Ir from the precursor alone, with no sink for its carbon": [0, 0, 0, 0.0074, 0, 0, 0], "Ir from the precursor alone, if its residues can form solids, and its carbon graphite, with no barrier": [0, 0, 0, 0.008, 0, 0, 0], "still_changing_in_the_last_cycle": "275 °C", "C left in broken ligands by its first dose": [19, 19, 19, 19, 18, 16, 17], "at_400_°C_where_the_cycles_give_no_growth": {"left_on_each_nm2": {"AlI*": 6.0, "Al*": 3.0, "CCHCHCHC*": 3.0, "CCHCHCC*": 0.65}, "most_limiting_step": "H2* → H2(g), in the dose and purge of Ir(EtCp)(cod). Its barrier on the bare face is 0.04 eV. Made ten times faster both ways, it raises the growth a few cycles later from 0.032 to 0.05, the most of 42 tried that pile up no residue. Over the last 20 of 200 more cycles the mean growth is 0.086 with that haste, and 0.029 without."}}, "optB88-vdW": {"outcomes": {"50 to 275 °C": "no growth of IrAl", "300 °C": "no growth of IrAl, with solid C favoured", "325 to 350 °C": "no growth of IrAl", "375 to 400 °C": "no growth of IrAl, with solid C favoured", "425 to 475 °C": "self-limited growth, with solid C favoured", "500 to 650 °C": "self-limited growth"}, "°C": [100, 150, 200, 250, 300, 350, 400], "Ir in a cycle": [0, 0, 0, 0.021, 0, 0.12, 0.13], "Al in a cycle": [0, 0, 0, 0.021, 0, 0.12, 0.13], "Ir from the precursor alone, with no sink for its carbon": [0, 0, 0, 0, 0, 0, 0], "Ir from the precursor alone, if its residues can form solids, and its carbon graphite, with no barrier": [0, 0, 0, 0, 0.0061, 0.029, 0.48], "still_changing_in_the_last_cycle": "325 °C", "earlier_cycles_that_did_grow_where_the_last_doesn't,_if_ten_or_more": {"375 °C": 42, "400 °C": 19}, "C left in broken ligands by its first dose": [12, 16, 18, 17, 17, 16, 15], "at_400_°C_where_the_cycles_give_no_growth": {"left_on_each_nm2": {"AlI*": 6.1, "Al*": 1.4, "CCHCHCC*": 1.4, "CCHCHCHC*": 1.3}, "most_limiting_step": "None was found within a few cycles, but making cyclo[C(CHCH3)CHCHCHCH]* → cyclo[C(CHCH3)CHCHCHCH](g) ten times faster both ways helps later. Over the last 20 of 200 more cycles the mean growth is 0.21 with that haste, and 0.12 without. No other step was followed so long."}}, "RPBE": {"outcomes": {"50 to 650 °C": "no growth of IrAl"}, "°C": [100, 150, 200, 250, 300, 350, 400], "Ir in a cycle": [0, 0, 0, 0, 0, 0, 0], "Al in a cycle": [0, 0, 0, 0, 0, 0, 0], "Ir from the precursor alone, with no sink for its carbon": [0, 0, 0, 0, 0, 0, 0], "Ir from the precursor alone, if its residues can form solids, and its carbon graphite, with no barrier": [0, 0, 0, 0, 0, 0, 0], "C left in broken ligands by its first dose": [0, 0, 0, 0, 0, 0, 0], "at_400_°C_where_the_cycles_give_no_growth": {"left_on_each_nm2": {"AlI*": 6.2, "Al*": 0.24}, "most_limiting_step": "Ir(EtCp)(cod)* → Ir(cyclo[CH2CH2CHCHCH2CHCHCH])(EtCp)* + H*, in the dose and purge of Ir(EtCp)(cod). Its barrier on the bare face is 0.61 eV. Made ten times faster both ways, it raises the growth a few cycles later from 2.4e-08 to 2.4e-07, the most of 40 tried that pile up no residue. Over the last 20 of 200 more cycles the mean growth is 2.4e-07 with that haste, and 2.4e-08 without."}}, "rev-vdW-DF2, if every adsorbate crowds every other": {"50 to 375 °C": "no growth of IrAl", "400 to 450 °C": "no growth of IrAl, with solid C favoured", "475 to 600 °C": "no growth of IrAl", "625 to 650 °C": "self-limited growth"}, "rev-vdW-DF2, if a metal atom can join or leave the film with one halogen, as at a kink": {"50 to 350 °C": "no growth of IrAl", "375 °C": "no growth of IrAl, with solid C favoured", "400 °C": "no growth of IrAl", "425 to 650 °C": "self-limited growth"}}, "one_simulated_cycle": {"about": "Cycle 100 of rev-vdW-DF2's simulation at 425 °C, on each nm². Only the largest amounts are given.", "doses": [{"dose": "Ir(EtCp)(cod)", "gases_given_off_less_taken_up": {"H2(g)": 1.8, "Ir(EtCp)(cod)(g)": -0.25}, "left_after_its_purge": {"AlI*": 5.9, "Al*": 2.2, "C2*": 1.3, "CCHCHCC*": 0.74, "CCCHCHCC*": 0.39, "I*": 0.23}, "change_in_solids": {"IrAl(s)": 0.24}}, {"dose": "AlI3", "gases_given_off_less_taken_up": {"AlI3(g)": -2.0, "I2(g)": 2.0, "AlI(g)": 1.8, "I(g)": 0.28, "H2(g)": 0.12}, "left_after_its_purge": {"AlI*": 6.2, "Al*": 2.1, "C2*": 1.4, "CCHCHCC*": 0.88, "CCCHCHCC*": 0.31, "CCCHCCC*": 0.25}, "change_in_solids": {}}, {"dose": "H2", "gases_given_off_less_taken_up": {"H2(g)": -3.1, "C2H4(g)": 1.8, "HI(g)": 0.1, "AlI3(g)": 0.0062}, "left_after_its_purge": {"AlI*": 5.9, "Al*": 2.4, "C2*": 1.9, "CCHCHCC*": 0.51, "I*": 0.23, "Ir(cyclo[CH2CH2CHCHCH2CHCHCH])*": 0.2}, "change_in_solids": {}}], "atoms_still_piling_up_in_each_cycle": {"H": 0.016, "C": 0.006}}, "simulated_window_up_to_400_°C": {"rev-vdW-DF2": "none", "r²SCAN+rVV10": "none", "optB88-vdW": "none", "RPBE": "none", "agreement": "No functional has one.", "rev-vdW-DF2, if every adsorbate crowds every other": "none", "rev-vdW-DF2, if a metal atom can join or leave the film with one halogen, as at a kink": "none", "solids_within_a_cycle": "At 425 °C rev-vdW-DF2 favours solid C after Ir(EtCp)(cod), by 0.88 eV an atom; and C after AlI3, by 0.99 eV an atom. The model keeps such atoms on top, for another dose to remove, so a real film may be less pure, or that solid."}}